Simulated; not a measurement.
{"formula": "Rb3U2HfTe6", "space_group": "C2/m", "property": "magnetic ground state among collinear orders", "method": {"name": "r²SCAN+rVV10", "program": "dft", "known_error": "On compounds of Ce, Yb and the actinides in our tests, it told rightly whether a magnet has a net moment or is an antiferromagnet in 29 of 41, and gave moments to 30 of 43 that have no magnetic order. Its competing phases and elements may have used any of our builds. Put on one zero, their energies agreed within 0.13 meV per atom in nine of ten, but about one magnetic run in fifty ended in another state."}, "notes": ["The moments are spins alone, and a site's is that within a sphere whose radius is about 0.4 of its atom's shortest bond.", "A label such as Te1 counts that element's sites, in the structure's order.", "The values with spin–orbit coupling rest on a further run, with no atom moved and the spins started along c. All the others leave it out. A small change in an actinide's spin doesn't show that the coupling matters little.", "A partly filled 5f shell has several states in r²SCAN, and a calculation can end in one that is up to 0.1 eV per atom above the lowest, with another gap and another ranking of the magnetic orders. In our tests, r²SCAN's volumes for metals with moments on uranium ran from 4% too small to 7% too large.", "The moments on uranium are the spins alone, without the orbital moment, which opposes the spin and is usually as large or larger. The real moments on uranium, and their order, may be quite different, and in many such metals they vanish.", "DFT can miss strong correlation in the 5f bands of uranium, so the real states at the Fermi level may be quite different.", "r²SCAN+rVV10 can give a metal moments that are too large, or that the real one lacks, and can choose the wrong order."], "caution": "Some of these results are doubtful; see the notes after them.", "values": {"magnetic_order": "antiferromagnetic", "kind_of_order_is_decided_in_this_method": false, "net_moment_μB_per_formula_unit": 0.0, "site_moments_μB": {"U": [2.79, -2.79], "Hf": [0.35, -0.35], "Te1": [0.03, -0.03], "Te2": [0.03, -0.03]}, "with_spin_orbit": {"sizes_of_spin_moments_μB": {"U": 2.64, "Hf": 0.37}}, "without_it_on_the_same_k_points": {"sizes_of_spin_moments_μB": {"U": 2.78, "Hf": 0.36}}, "list_of_orders": [{"order": "the ground state's order (spins opposed in none of the U–U pairs at 4.40 Å, none at 4.45 Å and all of the Hf–U pairs at 8.89 Å)", "energy_meV_per_magnetic_atom": -4.9}, {"order": "parallel spins", "energy_meV_per_magnetic_atom": 0}, {"order": "spins opposed in all of the U–U pairs at 4.40 Å and half at 4.45 Å (0.1 μB on Hf)", "energy_meV_per_magnetic_atom": 10.0}]}, "structure": {"cell": {"a": 7.682, "b": 13.296, "c": 8.893, "beta": 106.77}, "sites": [["Rb", "2a", 0, 0, 0], ["Rb", "4g", 0, 0.3256, 0], ["U", "4h", 0, 0.1656, 0.5], ["Hf", "2d", 0, 0.5, 0.5], ["Te", "4i", 0.2574, 0, 0.7057], ["Te", "8j", 0.2233, 0.3437, 0.7023]], "relaxed_in": "r²SCAN+rVV10", "starting_structure": "a calculated one from the Alexandria database"}, "ground_state": {"method": "r²SCAN+rVV10", "program": "dft", "energy_above_hull_meV_per_atom": 38}, "notes_on_the_results": {"notes": ["By their coarse meshes of k-points, the list's energies can be several meV off.", "The magnetic order is undecided, since the lowest states are too close to rank with confidence. One of them has a net moment of 6.9 μB per formula unit, and the values are for another. Spins are parallel out to 8.85 Å, and opposed in half of the Hf–U pairs at 8.88 Å and in all of the Hf–Hf pairs at 8.89 Å. The spins form alternating (001) layers, 8.5 Å apart.", "This is the lowest state found from 13 collinear starts. The list's distances and energies, per U or Hf atom, are from rougher runs with fewer k-points, on the structure relaxed from parallel spins. With the two compared states relaxed and with the full k-points, this state lies 2.4 meV per U or Hf atom below parallel spins. The list leaves out further states, from +15.6 up."]}}